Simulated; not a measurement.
{"material": "Cmcm CrB(010) on Im-3m W(100)", "family": "joints between two conductors", "design": {"substrate": "W", "film": "CrB", "fit": 1}, "method": "One abrupt interface between two stoichiometric slabs in vacuum, at 0 K, with the film strained to the substrate. Indices are on the axes of each space group's standard setting. Each crystal was relaxed beforehand in r²SCAN+rVV10 in VASP. The learned potential PET-MAD ranked its faces and endings, and with D3 chose the arrangement, and but for magnetic metals and some other magnets set the film's thinning and inner displacements and each slab's far face, which DFT holds as they are. r²SCAN+rVV10 in our DFT code (PAW, 480 eV, dipole correction) relaxed up to 6 Å on each side of the interface, and the same atoms of each slab alone, for up to three pairs of endings. The values are those of the pair with the highest work of separation less the cost of its two cuts, which is the potential's less what the bare slabs gain in DFT.", "check_against_measurements": {"summary": "The works were compared with published values for 30 pairs. The 6 pairs of solid elements, whose values rest on estimated surface energies, were 0.27 J/m² off (root mean square), but the 24 of a metal on a carbide, nitride or boride, mostly measured as liquid drops and then raised by 28% (the median by which the solid metals' calculated surface energies exceed their liquids' measured surface tensions), were 1.3 J/m² too high on average, and their differences hardly beat predicting none (1.15 against 1.26 J/m²). The work functions of 41 faces, nearly all of elements, were 0.31 eV off, and 0.11 eV too low on average. Works between other compounds, and the distance, are unchecked. About a fifth of the library was added after this comparison: most of its magnets, ordered alloys and semimetals, every crystal of over 24 atoms, and those with Pr, Nd or a noble gas.", "properties": {"work of separation": {"bar": "missed, with an error in a change of 1.18 J/m², against a bar of 0.45 and 1.44 for predicting no change", "least_change_taken_as_resolved": "1.45 J/m²"}, "contact potential": {"bar": "missed, with an error in a change of 0.41 eV, against a bar of 0.30 and 0.82 for predicting no change", "least_change_taken_as_resolved": "0.45 eV"}}}, "warnings": ["Nothing tests how far the two crystals would react in time, or whether this interface could be grown. Other faces, endings or oxygen contents can give very different values."], "caution": "Some of these results are doubtful; see the notes after them.", "substrate": {"formula": "W", "space_group": "Im-3m", "lattice_lengths_A": [3.159, 3.159, 3.159], "face": "(100)", "cells_in_the_ending": 1, "outer_planes_before_relaxing": "W, W at 1.6 Å", "bare_work_function_eV": 4.46}, "film": {"formula": "CrB", "space_group": "Cmcm", "lattice_lengths_A": [2.905, 7.79, 2.899], "face": "(010)", "cells_in_the_ending": 1, "outer_planes_before_relaxing": "B, Cr at 0.6 Å, Cr at 2.3 Å, B at 2.9 Å", "on_the_relaxed_bare_face": "each element's outermost atom lies at a depth of 0.0 Å for B and 0.5 Å for Cr", "note": "The lattice lengths are the unstrained crystal's, and the bare levels the strained film's.", "bare_work_function_eV": 5.01}, "fit": "5 cells of CrB(010) on 4 of W(100), with [201] along [001], in 39.9 Å² and 92 atoms; the film is strained by −2.5% and −2.7% in the plane and +1.5% along its normal", "values": {"work_of_separation_J_per_m2": 6.23, "shortest_distance_across_A": 2.14, "contact_potential_eV": 0.55}, "standard_errors": {}, "definitions": {"work_of_separation_J_per_m2": "The energy to part the interface into two relaxed slabs, with the film still strained.", "shortest_distance_across_A": "The shortest distance between an atom of the substrate and one of the film.", "contact_potential_eV": "The film's work function less the substrate's, on the bare faces that join."}, "search": ["the learned potential PET-MAD, with D3's dispersion, relaxed 32 placings of 2 pairs of endings, and has a work of separation of 6.42 J/m² for this one", "CrB ends, before relaxing and in one cell of its face, in B, Cr at 0.6 Å, Cr at 2.3 Å, B at 2.9 Å"], "other_endings": ["in the same DFT with CrB ending in Cr, B at 0.6 Å, B at 1.6 Å, Cr at 2.3 Å, which ranks 0.81 J/m² behind: contact potential −0.05 eV and work of separation 5.74 J/m², with a bare work function of 4.40 eV for CrB and Cr–W nearest across (its joined cell's furthest atom, of W, moved 0.49 Å)"], "bonding": "shortest distance across 2.14 Å (B–W, the film's atom first); contacts within 1.17 times their covalent radii and 0.7 Å of both atoms' shortest: B–W 37.6 per nm² at 2.14–2.63 Å, Cr–W 12.5 per nm² at 2.49–2.87 Å", "structure": {"cell_A": [[6.318, 0.0, 0.0], [0.0, 6.318, 0.0], [0.0, 0.0, 38.4]], "symbols": "W W W W W W W W W W W W W W W W W W W W W W W W W W W W W W W W B Cr Cr B B Cr Cr B B Cr Cr B B Cr Cr B B Cr Cr B B Cr Cr B B Cr Cr B B Cr Cr B B Cr Cr B B Cr Cr B B Cr Cr B B Cr Cr B B Cr Cr B B Cr Cr B B Cr Cr B", "substrate_atoms": 32, "positions_from_the_learned_potential_A": [[1.59, 1.58, 7.61], [0.0, 3.16, 9.01], [1.58, 1.58, 10.66], [0.0, 3.16, 12.2], [1.58, 1.58, 13.8], [0.01, 3.16, 15.36], [1.59, 1.58, 16.97], [6.31, 6.32, 18.52], [1.59, 4.74, 7.61], [0.0, 0.0, 9.01], [1.58, 4.74, 10.66], [0.0, 6.32, 12.2], [1.58, 4.74, 13.79], [0.0, 6.31, 15.36], [1.59, 4.74, 16.92], [6.28, 3.14, 18.53], [4.74, 1.58, 7.61], [3.16, 3.16, 9.01], [4.74, 1.58, 10.66], [3.16, 3.16, 12.2], [4.74, 1.58, 13.79], [3.15, 3.16, 15.36], [4.74, 1.58, 16.89], [3.17, 6.3, 18.69], [4.74, 4.74, 7.61], [3.16, 0.0, 9.01], [4.74, 4.74, 10.66], [3.16, 6.32, 12.2], [4.74, 4.74, 13.8], [3.15, 0.0, 15.38], [4.73, 4.75, 16.95], [3.18, 3.15, 18.53], [1.62, 1.4, 30.79], [0.99, 5.83, 30.36], [5.41, 0.14, 28.67], [0.99, 5.82, 28.08], [0.36, 0.77, 27.03], [2.25, 0.14, 26.4], [0.36, 0.77, 24.77], [2.25, 0.14, 24.13], [1.61, 1.4, 23.09], [0.99, 5.84, 22.46], [5.31, 0.1, 20.87], [1.16, 5.8, 20.28], [5.41, 0.14, 30.79], [4.78, 4.56, 30.36], [2.88, 5.19, 28.67], [4.78, 4.56, 28.08], [4.15, 5.82, 27.03], [6.04, 5.19, 26.4], [4.14, 5.83, 24.77], [6.04, 5.2, 24.13], [5.42, 0.15, 23.12], [4.78, 4.56, 22.46], [2.96, 5.12, 20.88], [4.75, 4.69, 19.5], [2.88, 5.19, 30.79], [2.25, 3.3, 30.36], [0.36, 3.93, 28.67], [2.25, 3.3, 28.08], [1.62, 4.56, 27.03], [3.52, 3.93, 26.4], [1.62, 4.56, 24.77], [3.51, 3.93, 24.14], [2.87, 5.19, 23.12], [2.25, 3.28, 22.5], [0.29, 4.02, 20.84], [2.19, 3.32, 20.43], [0.36, 3.93, 30.79], [6.04, 2.03, 30.36], [4.15, 2.66, 28.67], [6.04, 2.03, 28.08], [5.41, 3.3, 27.03], [0.99, 2.67, 26.4], [5.41, 3.3, 24.77], [0.99, 2.66, 24.13], [0.36, 3.93, 23.11], [6.04, 2.04, 22.47], [4.17, 2.69, 20.87], [6.01, 1.95, 20.34], [4.15, 2.67, 30.79], [3.52, 0.77, 30.36], [1.62, 1.4, 28.67], [3.52, 0.77, 28.08], [2.88, 2.03, 27.03], [4.78, 1.4, 26.4], [2.88, 2.03, 24.78], [4.78, 1.4, 24.13], [4.15, 2.66, 23.13], [3.51, 0.77, 22.46], [1.63, 1.42, 20.6], [4.74, 1.54, 19.19]], "relaxed_positions_A": [[1.59, 1.58, 7.61], [0.0, 3.16, 9.01], [1.58, 1.58, 10.66], [0.0, 3.16, 12.2], [1.58, 1.58, 13.79], [0.0, 3.16, 15.36], [1.59, 1.59, 16.95], [6.33, 6.34, 18.51], [1.59, 4.74, 7.61], [0.0, 0.0, 9.01], [1.58, 4.74, 10.66], [0.0, 6.32, 12.2], [1.58, 4.74, 13.78], [0.0, 6.32, 15.35], [1.59, 4.75, 16.92], [6.28, 3.14, 18.52], [4.74, 1.58, 7.61], [3.16, 3.16, 9.01], [4.74, 1.58, 10.66], [3.16, 3.16, 12.2], [4.74, 1.58, 13.79], [3.15, 3.16, 15.35], [4.73, 1.58, 16.87], [3.16, 6.3, 18.66], [4.74, 4.74, 7.61], [3.16, 0.0, 9.01], [4.74, 4.74, 10.66], [3.16, 6.32, 12.2], [4.74, 4.74, 13.8], [3.15, 0.0, 15.36], [4.73, 4.76, 16.95], [3.17, 3.17, 18.51], [1.62, 1.39, 30.8], [0.99, 5.81, 30.38], [5.41, 0.12, 28.69], [0.99, 5.81, 28.1], [0.36, 0.75, 27.05], [2.25, 0.12, 26.41], [0.36, 0.75, 24.77], [2.25, 0.13, 24.12], [1.62, 1.39, 23.07], [0.99, 5.83, 22.43], [5.34, 0.07, 20.88], [1.17, 5.77, 20.25], [5.41, 0.12, 30.8], [4.78, 4.54, 30.38], [2.88, 5.18, 28.69], [4.78, 4.54, 28.1], [4.15, 5.81, 27.05], [6.04, 5.18, 26.41], [4.15, 5.81, 24.78], [6.05, 5.18, 24.13], [5.41, 0.12, 23.11], [4.78, 4.54, 22.45], [2.97, 5.12, 20.9], [4.73, 4.7, 19.52], [2.89, 5.18, 30.8], [2.25, 3.28, 30.38], [0.36, 3.91, 28.69], [2.25, 3.28, 28.1], [1.62, 4.54, 27.05], [3.52, 3.91, 26.41], [1.62, 4.55, 24.78], [3.51, 3.91, 24.13], [2.88, 5.17, 23.12], [2.26, 3.27, 22.48], [0.29, 3.98, 20.84], [2.19, 3.32, 20.41], [0.36, 3.91, 30.8], [6.05, 2.02, 30.38], [4.15, 2.65, 28.69], [6.04, 2.02, 28.1], [5.41, 3.28, 27.05], [0.99, 2.65, 26.41], [5.41, 3.28, 24.77], [0.99, 2.64, 24.13], [0.36, 3.92, 23.1], [6.04, 2.01, 22.45], [4.16, 2.69, 20.85], [6.01, 1.92, 20.31], [4.15, 2.65, 30.8], [3.52, 0.75, 30.38], [1.62, 1.38, 28.69], [3.52, 0.75, 28.1], [2.88, 2.02, 27.05], [4.78, 1.39, 26.41], [2.88, 2.01, 24.78], [4.78, 1.39, 24.12], [4.15, 2.64, 23.11], [3.51, 0.75, 22.43], [1.65, 1.38, 20.66], [4.73, 1.54, 19.17]], "largest_force_eV_per_A": 0.05}, "notes_on_the_results": {"warnings": ["The joined cell has rearranged, moving an atom of B in CrB by 1.8 Å, and another search could end elsewhere.", "The crystals have begun to react or mix, and the values include that. These atoms have lost at least half of their shortest bonds to their own crystal, and are bonded to the other: 1 B of CrB (from Cr to W)."]}, "run_times": ["structure search with the learned potential PET-MAD and D3 (92 atoms): 190 s on 16 vCPUs (AMD EPYC).", "r²SCAN+rVV10 relaxation of a slab in our DFT code, 5 runs (32 to 92 atoms): 47 to 297 s each on 16 vCPUs (AMD EPYC).", "r²SCAN+rVV10 single point of a slab in our DFT code, 5 runs (32 to 92 atoms): 16 to 473 s each on 16 vCPUs (AMD EPYC)."]}